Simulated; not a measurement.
{"formula": "Hf2Ru5GaSi2", "space_group": "P4/mbm", "property": "electric field gradients and quadrupole couplings", "method": {"name": "r²SCAN", "program": "dft", "known_error": "In our tests on 74 crystals, 83 quadrupole couplings of various elements lay typically 10% from the measured ones, and within 25% four times in five, though small ones can be far off."}, "notes": ["The gradients are for atoms at rest. Vzz is the tensor's principal value of largest size. A coupling is the size of eQVzz/h, for the isotope's tabulated quadrupole moment Q (Stone, IAEA, INDC(NDS)-0833, 2021). A site's number counts its element's sites in the structure's order.", "Spin–orbit coupling is left out, which can move the gradients at and beside Hf. In our tests it moved some heavy elements' by next to nothing, and Bi's in Bi₂Se₃ by over half."], "caution": "Some of these results are doubtful; see the notes after them.", "structure": {"cell": {"a": 9.656, "c": 3.177}, "sites": [["Hf", "4g", 0.1735, 0.6735, 0], ["Ru", "2c", 0, 0.5, 0.5], ["Ru", "8j", 0.0675, 0.2064, 0.5], ["Ga", "2a", 0, 0, 0], ["Si", "4g", 0.3718, 0.8718, 0]], "relaxed_in": "r²SCAN", "starting_structure": "a calculated one from the Alexandria database"}, "values": {"sites": {"Hf": {"Vzz_1e21_V_per_m2": 11.4, "asymmetry": 0.98, "isotope": "177Hf", "quadrupole_coupling_size_MHz": 932, "highest_NQR_line_MHz": 179}, "Ru1": {"Vzz_1e21_V_per_m2": 11.8, "asymmetry": 0.42, "isotope": "101Ru", "quadrupole_coupling_size_MHz": 131, "highest_NQR_line_MHz": 38.0}, "Ru2": {"Vzz_1e21_V_per_m2": -6.26, "asymmetry": 0.9, "isotope": "101Ru", "quadrupole_coupling_size_MHz": 69.6, "highest_NQR_line_MHz": 18.7}, "Ga": {"Vzz_1e21_V_per_m2": 3.56, "asymmetry": 0.0, "Vzz_axis": "along c", "isotope": "69Ga", "quadrupole_coupling_size_MHz": 14.7, "highest_NQR_line_MHz": 7.35}, "Si": {"Vzz_1e21_V_per_m2": 0.85, "asymmetry": 0.42}}}, "ground_state": {"method": "r²SCAN", "program": "dft", "energy_above_hull_meV_per_atom": 0, "magnetic_order": "none"}, "notes_on_the_results": {"notes": ["By Löwdin's projections, Ga's p orbital along the axis of Vzz holds 0.69 electrons, and the two across it 0.84 each on average. These counts move charge from anions to cations, so they compare only between sites with like neighbours, and to about 0.03 electron. In our tests an imbalance of under 0.2 electron followed the gradient poorly.", "At Hf, Ru1, Ru2 and Si, a coarser mesh of k-points may change the gradient by up to a quarter, or by 0.04 × 10²¹ V/m² where it is small.", "Where the asymmetry is near 1, Vzz's sign and axis say little."]}, "run_times": {"this_property": ["r²SCAN single point with electric field gradients, 2 runs (20 atoms): 14 s (288 k-points) and 17 s (640 k-points) on 16 vCPUs (AMD EPYC).", "r²SCAN single point (20 atoms, 288 k-points): 18 s on 16 vCPUs (AMD EPYC).", "Together these used 13 vCPU-minutes."]}}